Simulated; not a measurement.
{"formula": "ZrMo2O8", "space_group": "C2/m", "property": "point defect", "of": {"defect": "N on O's site", "site": ["O", "4i", 0.3882, 0, 0.6325]}, "method": {"name": "HSE06 supercell at one k-point, with the atoms relaxed from where r²SCAN+rVV10 left them after a search in PBEsol, and corrected for its size, with r²SCAN+rVV10's changes of energy in a larger supercell of 132 atoms", "program": "VASP 6.6.1, with our DFT code for the band gap and the permittivities, and pydefect 0.10.1 for the correction", "known_error": "Only two deep acceptors' levels were checked, which were 0.06 and 0.13 eV deeper than measured; those tests had no larger supercell and no relaxation in the hybrid."}, "notes": ["In such a compound of Mo, HSE06's gap may be too wide as well as too narrow, and the levels' depths err with it.", "The remaining notes are on the crystal's structure and ground state.", "In a wide-gap oxide of Ti, V, Nb, Ta, Mo or W, the gap in r²SCAN+rVV10 is typically 0 to 15% below the measured edge of absorption, by our tests."], "caution": "Some of these results are doubtful; see the notes after them.", "structure": {"cell": {"a": 9.713, "b": 6.024, "c": 5.383, "beta": 94.35}, "sites": [["Zr", "2a", 0, 0, 0], ["Mo", "4i", 0.3452, 0, 0.3172], ["O", "4i", 0.1612, 0, 0.284], ["O", "4i", 0.3882, 0, 0.6325], ["O", "8j", 0.107, 0.2446, 0.8243]], "relaxed_in": "r²SCAN+rVV10", "starting_structure": "a calculated one from the Materials Project"}, "values": {"host_band_gap_eV": 4.43, "stable_charges": [3, -1], "further_charges_may_be_stable": true, "transition_levels": [{"charges": "+3/-1", "above_valence_band_eV": 2.32, "below_conduction_band_eV": 2.11}]}, "ground_state": {"method": "r²SCAN+rVV10", "program": "our DFT code", "energy_above_hull_meV_per_atom": 26, "magnetic_order": "none"}, "notes_on_the_results": {"notes": ["Charges from +3 to −1 were calculated, in a supercell of 66 atoms whose images lie 9.7 Å apart. There, at one mean-value k-point, away from Γ, VASP relaxed 88 defect structures with PBEsol, and then, with r²SCAN+rVV10, the best at each charge that the defect held. A relaxation stops, often at its first step in the second functional, once it is predicted to gain under 4 meV more in the first or 8 meV in the second, and that gain is counted. One that runs out of steps may have up to 50 meV left. The size correction (after Kumagai and Oba) uses a static permittivity of 10 to 24 by axis. Each of three sites of O had its own search through the charges. The numbers here are for the site O2, on which the defect costs least in r²SCAN+rVV10, to within 0.05 eV, at a charge of +3.", "VASP then relaxed the perfect cell and five of the defect's structures in HSE06, on the same lattice but without dispersion forces. The perfect cell's atoms moved by up to 0.05 Å, which gained 0.39 eV, and the defect's structures were given the same moves beforehand. The valence-band top is the perfect cell's highest level, moved by r²SCAN's step from its k-point to the true top. The gap of 4.43 eV is HSE06's by our DFT code on r²SCAN's structure, plus the 0.14 eV by which relaxing widened it at the cell's k-point.", "With r²SCAN+rVV10, VASP also relaxed the states that are stable or nearly so in a larger supercell, of 132 atoms whose images lie 12.3 Å apart, and corrected them likewise. That changed their energies by +0.10 eV at +3, +0.04 eV at +2, −0.04 eV at +1, 0.00 eV at 0 and 0.00 eV at −1. HSE06 wasn't run in that cell, and its energies at those charges are given the same changes.", "As the Fermi level rises through the gap, the defect's charge goes from +3 to −1. (+3/−1) lies 2.32 eV above the valence-band top and 2.11 eV below the conduction-band bottom. It takes more than one electron at once (negative U), and there the charge +2 lies 0.95 eV higher, +1 lies 0.23 eV higher and 0 lies 0.41 eV higher.", "Counting from the valence-band top, the study from r²SCAN+rVV10's energies, in HSE06's gap of 4.29 eV on r²SCAN's structure, has (+3/−1) at 2.17 eV.", "At a charge of −1, it has 1 Mo at 1.68 Å, where O had 1 Mo at 1.70 Å. At a charge of +3, it has 2 O at 1.35 to 1.45 Å, where O had 1 Mo at 1.70 Å (of which 1 Mo is now 2.12 Å away), and lies 1.7 Å off the site, and one Mo atom has moved 1.5 Å away from the defect's site.", "At a charge of +1 it can rearrange, but the best such structure that was found misses being stable by 0.23 eV where it comes nearest: it has 1 O at 1.44 Å and 1 Mo at 1.89 Å, where O had 1 Mo at 1.70 Å, and lies 0.6 Å off the site, and one O atom has moved 0.8 Å towards the defect's site.", "The defect's own relaxation in HSE06 gained 0.11 eV at +3, 0.12 eV at +2, 0.04 eV at +1, 0.01 eV at 0 and 0.02 eV at −1.", "The following capture's numbers are only for information, and aren't settled, since one of its two states isn't counted as stable. At a charge of 0 the defect can capture an electron from the conduction-band bottom, which frees 2.52 eV. The atoms then move, by 2.0 amu^½ Å in mass-weighted distance, and give 1.26 eV to phonons, so the emission peaks at 1.27 eV. Of that relaxation, 0.38 eV is the correction for the cell's size, mostly for the ions' polarisation beyond it. The motion and its forces are only those within the cell. By the forces that set off that motion, the phonons' mean energy is 91 meV, and so the Huang–Rhys factor is 14. That makes the band 0.80 eV wide at half its height in the cold, and 0.82 eV at 300 K. The two states' parabolas cross 0.32 eV up, which is the classical barrier to capture without light. Any error in HSE06's gap passes into these energies. This capture is at the level (0/−1), 1.91 eV above the valence-band top and 2.52 eV below the conduction-band bottom. That isn't among the levels above, since the state at a charge of 0 misses being stable by 0.41 eV where it comes nearest. In that state, with one unpaired electron and 68% of the atoms' spin on one N, it has 1 Mo at 1.80 Å, where O had 1 Mo at 1.70 Å.", "The levels on the other sites are only for information, and are from r²SCAN+rVV10's energies in the first supercell, counted from HSE06's valence-band top. On O1 it costs 0.14 eV more in mid-gap, and has (+3/+2) at 1.42 eV; (+2/−1) at 2.13 eV. On O3 it costs 0.29 eV more in mid-gap, and has (+3/+1) at 1.88 eV; (+1/−1) at 2.06 eV.", "No charge more positive than +3 was calculated, though it may reach one, so a level may be missing. Only the nearest neighbours are listed, so longer bonds may be left out. An element's sites are numbered in the order in which the structure lists them.", "The remaining notes are on the crystal's structure and ground state.", "The crystal's relaxation moved far from the starting structure.", "The crystal lies 26 meV per atom above another structure of this formula, a measured one (COD 1540280) in space group C2/c."]}, "run_times": {"this_property": ["Our DFT code, r²SCAN single point, 2 runs (11 atoms): 8 s (72 k-points) and 14 s (240 k-points) on 4 vCPUs (AMD EPYC).", "Our DFT code, r²SCAN single point with band energies (11 atoms, 72 k-points, bands at 123 k-points): 7 s on 16 vCPUs (AMD EPYC).", "Our DFT code, r²SCAN single point with band energies, 2 runs (11 atoms): 8 s (135 k-points, bands at 4 k-points) and 9 s (72 k-points, bands at 19 k-points) on 4 vCPUs (AMD EPYC).", "Our DFT code, HSE06 single point with band energies (11 atoms, 36 k-points, bands at 5 k-points): 49 s on 16 vCPUs (AMD EPYC).", "Our DFT code, r²SCAN DFPT Γ-point phonons, permittivity and Born charges with their ground state (11 atoms, 72 k-points, further k-points of its own for the field's response): 19 s on 16 vCPUs (AMD EPYC).", "pydefect, finite-size charge corrections, 113 runs: 2 to 5 s each on 4 vCPUs, summing to 4.5 min.", "Its runs, timed or not, include those on the perfect crystal, and the semilocal search for the defect's structures."]}}